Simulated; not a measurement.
{"formula": "CeZnTl", "space_group": "P6_3/mmc", "property": "magnetic ground state among collinear orders", "method": {"name": "r²SCAN", "program": "dft", "known_error": "On compounds of Ce, Yb and the actinides in our tests, it told rightly whether a magnet has a net moment or is an antiferromagnet in 29 of 41, and gave moments to 30 of 43 that have no magnetic order."}, "notes": ["The moments are spins alone, and a site's is that within a sphere whose radius is about 0.4 of its atom's shortest bond.", "The values with spin–orbit coupling rest on a further run, with no atom moved and the spins started along c. All the others leave it out. A small change in Ce's spin doesn't show that the coupling matters little.", "A real form can lie above another if it is made at high pressure or temperature. DFT can also misrank two forms, as r²SCAN puts rutile above anatase, and hcp Co above bcc.", "r²SCAN leaves the 4f electron of trivalent Ce at the Fermi level, which can make an insulator a metal. A partly filled 4f shell has several states in r²SCAN, and a calculation can end in one that is up to 0.1 eV per atom above the lowest.", "r²SCAN can give a metal moments that are too large, or that the real one lacks, and can choose the wrong order.", "The moment on Ce is the spin alone, without the orbital moment, which opposes the spin and is usually larger."], "caution": "Some of these results are doubtful; see the notes after them.", "structure": {"cell": {"a": 4.762, "c": 7.686}, "sites": [["Ce", "2a", 0, 0, 0], ["Zn", "2c", "1/3", "2/3", 0.25], ["Tl", "2d", "1/3", "2/3", 0.75]], "relaxed_in": "r²SCAN", "starting_structure": "a calculated one from the Materials Project"}, "values": {"magnetic_order": "antiferromagnetic", "kind_of_order_is_decided_in_this_method": false, "net_moment_μB_per_formula_unit": 0.0, "site_moments_μB": {"Ce": [1.15, -1.15]}, "with_spin_orbit": {"sizes_of_spin_moments_μB": {"Ce": 1.14}}, "without_it_on_the_same_k_points": {"sizes_of_spin_moments_μB": {"Ce": 1.15}}, "list_of_orders": [{"order": "the ground state's order (spins opposed in none of the Ce–Ce pairs at 3.84 Å and 2/3 at 4.76 Å)", "energy_meV_per_magnetic_atom": -7.0}, {"order": "parallel spins", "energy_meV_per_magnetic_atom": 0}, {"order": "spins opposed in half of the Ce–Ce pairs at 3.84 Å and none at 4.76 Å", "energy_meV_per_magnetic_atom": 14.7}, {"order": "spins opposed in half of the Ce–Ce pairs at 3.84 Å and 2/3 at 4.76 Å", "energy_meV_per_magnetic_atom": 17.7}, {"order": "spins opposed in all of the Ce–Ce pairs at 3.84 Å and none at 4.76 Å", "energy_meV_per_magnetic_atom": 29}]}, "ground_state": {"method": "r²SCAN", "program": "dft", "energy_above_hull_meV_per_atom": 40}, "notes_on_the_results": {"notes": ["By their coarse meshes of k-points, the list's energies can be several meV off.", "The crystal lies 40 meV per atom above another structure of this formula, one from OQMD in space group P6_3mc.", "The magnetic order is undecided, since the lowest states are too close to rank with confidence. One of them has a net moment of 1.3 μB per formula unit, and the values are for another. Spins are parallel out to 3.84 Å, and opposed in 2/3 of the Ce–Ce pairs at 4.76 Å and in 2/3 at 6.12 Å. The spins form alternating (100) layers, 4.1 Å apart.", "This is the lowest state found from seven collinear starts. The list's distances and energies, per Ce, are from rougher runs with fewer k-points, on the structure relaxed from parallel spins. With the full k-points, and relaxed only where that promised a gain, this state lies 3.4 meV per Ce below parallel spins. Relaxing this order promised next to no gain, so its structure is the one to which the parallel start relaxed. The list leaves out further states, from +31 up."]}}